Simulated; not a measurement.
{"formula": "Mg6Ni16As7", "space_group": "Fm-3m", "property": "plasma frequency and Fermi velocity", "method": {"name": "r²SCAN", "program": "The DFT code and BoltzTraP2 26.3.1", "known_error": "In our tests on 28 metals, its plasma frequencies missed the measured ones by 13% in the median and were mostly too high, most of all in the magnets Fe and FeSn, at 1.7 and 2.6 times the measured."}, "notes": ["BoltzTraP2 interpolated the bands from 364 irreducible k-points. The sums over the Fermi surface are at 300 K, without spin–orbit coupling. The plasma frequency is Drude's, unscreened. All electrons are taken to have one mean free path λ, which isn't calculated. Correlations that make electrons heavier are left out."], "values": {"plasma_frequency_eV": 3.41, "rms_fermi_velocity_1e5_m_per_s": 3.8, "resistivity_times_mean_free_path_1e-16_ohm_m2": 17.2}, "structure": {"cell": {"a": 11.432}, "sites": [["Mg", "24e", 0.2999, 0, 0], ["Ni", "32f", 0.1183, 0.1183, 0.1183], ["Ni", "32f", 0.332, 0.332, 0.332], ["As", "4a", 0, 0, 0], ["As", "24d", 0, 0.25, 0.25]], "relaxed_in": "r²SCAN", "starting_structure": "a calculated one from the Materials Project"}, "ground_state": {"method": "r²SCAN", "program": "dft", "energy_above_hull_meV_per_atom": 8, "magnetic_order": "none"}, "notes_on_the_results": {"notes": ["On their own k-mesh, these sums have 0.39 states per eV and atom at the Fermi level."]}, "run_times": {"this_property": ["r²SCAN single point with band energies, 9 runs (29 atoms, 5×5×5 k-mesh): from 14 s (bands at 16 k-points) to 1.7 min (bands at 364 k-points) on 16 vCPUs (AMD EPYC), summing to 9.3 min.", "BoltzTraP2, band interpolation and Boltzmann transport, 5 runs (29 atoms, 11 bands): from 3 s (16 irreducible k-points) to 11 s (364 irreducible k-points) on 4 vCPUs (Intel Xeon), summing to 26 s.", "Together these used 2.5 vCPU-hours."]}}